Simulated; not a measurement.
{"formula": "TbYSi2O7", "space_group": "C2", "property": "band gap", "method": {"name": "HSE06, without phonons or spin–orbit coupling", "program": "our DFT code"}, "notes": ["Real 4f levels can lie within the gap, and absorb light below it.", "The remaining notes are on the crystal's structure and ground state.", "Tb is calculated as trivalent, with its 4f electrons held in the core, so their moment and levels are left out. Its PAW file is pslibrary's, regenerated with an added f projector that was set by agreement with VASP."], "values": {"band_gap_eV": 6.54, "gap_type": "direct", "valence_top_at": "Γ", "conduction_bottom_at": "Γ", "least_direct_gap_eV": 6.54}, "structure": {"cell": {"a": 6.899, "b": 9.008, "c": 4.735, "beta": 101.7}, "sites": [["Tb", "2a", 0, 0, 0], ["Y", "2a", 0, 0.3877, 0], ["Si", "4c", 0.2178, 0.695, 0.4133], ["O", "2b", 0, 0.699, 0.5], ["O", "4c", 0.1208, 0.1944, 0.2857], ["O", "4c", 0.234, 0.5458, 0.2237], ["O", "4c", 0.2381, 0.843, 0.2226]], "relaxed_in": "r²SCAN", "starting_structure": "a calculated one from the Alexandria database"}, "ground_state": {"method": "r²SCAN", "program": "our DFT code", "energy_above_hull_meV_per_atom": 2, "band_gap_eV": 5.4, "magnetic_order_without_4f_moments": "none"}, "notes_on_the_results": {"notes": ["The remaining notes are on the crystal's structure and ground state.", "Tb's filled 4f level can really lie above the anions' bands, and narrow the gap greatly. Tb₂O₃'s measured optical gap is 3.8 eV (quoted by Gillen et al., arXiv:1208.0503), while in our test HSE06 gave 5.1 with Tb's 4f shell frozen."], "on_the_method": {"known_error": "In our tests on 19 crystals other than halides to which it gave over 6 eV, HSE06 missed the measured gap, mostly an edge of absorption, by 0.65 eV on average, and was usually too narrow."}}, "run_times": {"this_property": ["Our DFT code, HSE06 single point with band energies (11 atoms, 36 k-points, bands at 4 k-points): 38 s on 16 vCPUs (Intel Xeon)."]}}